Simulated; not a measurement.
{"compound": "BeCl2", "formula": "BeCl2", "g_per_mol": 79.9, "ligands_with_charges_guessed_from_their_bond_lengths": {"Cl": "[Cl-]"}, "crystal": "The start is a measured structure (Troyanov, 2000, Zhurnal Neorganicheskoi Khimii 45 1619; COD 1526854). As it's used here, it's in I4_1/acd and is made of an endless framework, with 16 BeCl2 in a primitive cell.", "method": "Plane-wave PAW DFT in VASP 6.6.1, at 520 eV, without spin–orbit coupling. rev-vdW-DF2 relaxed the crystal, with its cell and in its starting symmetry unless a mode at Γ proved clearly unstable, and the free molecule. r²SCAN-D4, r²SCAN+rVV10 and, in all but the dearest crystals, PBE0-D4 are single points on those structures. The compound is taken to stay this crystal and to evaporate whole: melting, other crystal forms, the loss of a ligand and decomposition weren't calculated, so a value doesn't show that it can be sublimed. Each molecule is in a cube that keeps it over 9 Å from its images, with a dipole correction. The crystal's k-mesh is 2×2×2 for its energies, in a primitive cell of 10.5×10.5×11.7 Å. PBE0's exact exchange is cut off at 7 Å in both phases. No other size of molecule was tried in the vapour. Every method shares rev-vdW-DF2's harmonic vibrations. The crystal has no thermal expansion or disorder, which overstates the entropy of sublimation and the pressure. The gas is ideal, with one conformer and any mirror image. Above its melting point the real pressure is the liquid's, which is lower. The vibrations come from finite differences, of 0.015 Å in the gas and 0.015 Å in the crystal, in a cell of 48 atoms at one k-point, with Phonopy and no dipole–dipole correction. Imaginary modes count as real, and none as under 8 cm⁻¹.", "known_errors": ["In a check against measurements, rev-vdW-DF2 met our marks for enthalpies and temperatures, but missed our mark for changes between like compounds. They're mostly halides, carbonyls, cyclopentadienyls and β-diketonates, with no amide or alkoxide. Some vibrations, single points and gases' shapes were redone after its first scores.", "On 69 measured crystals the enthalpy's mean error was 13% in rev-vdW-DF2, 13% in r²SCAN-D4, 19% in r²SCAN+rVV10 and 11% in PBE0-D4, with biases of +8%, +3%, +17% and +3%. Part of that is the measurements', as two of one compound differ by 13% on average, in the 39 that have several. In rev-vdW-DF2 the change between 92 like pairs was off by 14 kJ/mol (81% of its mean size), with the right sign in 40 of the 53 changes of 10 kJ/mol or more.", "On 29, the kelvins at which a measured pressure is reached were off by 8%, 12%, 8% and 12%, in that order of methods, and the pressures by a mean 1.0, 1.6, 1.0 and 1.7 powers of ten. For the 16 metal-organics, hypothetical packings included, log10 of the calculated pressure over the measured one averaged +1.2, +1.9, +0.1 and +2.4, and 9 M(acac)3's entropies of sublimation were 12 to 20% too high, which r²SCAN+rVV10's high enthalpies offset.", "Hypothetical packings were off by 24% in 25 enthalpies and 15% in 6 temperatures, in rev-vdW-DF2. The worst temperature, ZrBr4's, was off by -44%.", "A second DFT program, our DFT code, repeated 44 early crystals' static energies on the same structures. It differed by a mean 1.5% in r²SCAN+rVV10, but was always lower in rev-vdW-DF2: by 4 to 7% for compounds with carbon, and by up to 18% for halides.", "In small crystals, 680 eV (six tested) or finer grids (five) moved the static energies by 0.6% at most. Another 3 Å on the least vacuum and the mesh's least repeat (eleven) moved them by up to 0.3%, or 2% in SbI3. A larger cell for the vibrations moved six crystals' entropies by up to 1.6%, and their lowest optical modes by up to 7%, but in 39 whose first cell had forces of over 0.04 eV/Å it moved the entropy by up to 6%, and in 17 of those a low mode by 10 to 58%. ", "For a random 30 early molecules of over 35 atoms, a longer search of the gas's shapes, from another seed, gained at most 0.6 kJ/mol (0.3% of the static energy). "], "spin": {"net_unpaired_electrons": "0", "about": "No other spin of the crystal's own molecule was calculated."}, "sublimation": [{"change": "BeCl2, crystal → BeCl2, gas", "static_energy_kJ_per_mol": {"rev-vdW-DF2": 133.5, "r²SCAN-D4": 132.7, "r²SCAN+rVV10": 139.7, "PBE0-D4": 142.0, "range": "9.3 kJ/mol, 7% of their mean size"}, "enthalpy_at_298_K_kJ_per_mol": {"rev-vdW-DF2": 130.4, "r²SCAN-D4": 129.6, "r²SCAN+rVV10": 136.6, "PBE0-D4": 139.0, "range": "9.4 kJ/mol, 7% of their mean size"}, "entropy_at_298_K_and_1_bar_J_per_mol_K": 176, "zero_point_change_kJ_per_mol": -3.9}, {"change": "2 BeCl2, crystal → Be2Cl4 (the dimer), gas", "static_energy_kJ_per_mol": {"rev-vdW-DF2": 168.2, "r²SCAN-D4": 159.5, "r²SCAN+rVV10": 171.1, "PBE0-D4": 171.0, "range": "11.6 kJ/mol, 7% of their mean size"}, "enthalpy_at_298_K_kJ_per_mol": {"rev-vdW-DF2": 164.3, "r²SCAN-D4": 155.6, "r²SCAN+rVV10": 167.2, "PBE0-D4": 167.1, "range": "11.6 kJ/mol, 7% of their mean size"}, "entropy_at_298_K_and_1_bar_J_per_mol_K": 220, "zero_point_change_kJ_per_mol": -4.1}], "vapour_pressure_over_the_crystal": {"°C": [25, 250, 300, 350], "log10_Pa": {"r²SCAN-D4": [-8.5, 1.3, 2.5, 3.5], "r²SCAN+rVV10": [-9.7, 0.5, 1.7, 2.8], "PBE0-D4": [-10.2, 0.3, 1.6, 2.7]}, "K_at_which_it_is_133_Pa_(1_Torr)": {"rev-vdW-DF2": 567, "r²SCAN-D4": 555, "r²SCAN+rVV10": 590, "PBE0-D4": 597, "range": "42 K, 7% of their mean size"}, "share_of_the_molecules_there": {"BeCl2": {"rev-vdW-DF2": 0.87, "r²SCAN-D4": 0.59, "r²SCAN+rVV10": 0.73, "PBE0-D4": 0.61}, "Be2Cl4 (the dimer)": {"rev-vdW-DF2": 0.13, "r²SCAN-D4": 0.41, "r²SCAN+rVV10": 0.27, "PBE0-D4": 0.39}}}, "parts_of_the_first_static_energy_kJ_per_mol": {"the_D4_term_of_r²SCAN-D4": 18.6, "the_D4_term_of_PBE0-D4": 42.0}, "in_rev-vdW-DF2": {"crystal": {"density_g_per_cm3": 2.137, "lowest_optical_modes_at_Γ_cm-1": "48 48 53 60 60 69 69 80 80 82 85 85", "space_group": "I4_1/acd", "hall_symbol": "I 4bw 2aw -1bw", "cell_Å_and_degrees": [10.474, 10.474, 18.107, 90.0, 90.0, 90.0], "fractional_sites": "Cl 0.0297 0.7243 0.2493; Cl 0.0000 0.5000 0.3809; Cl 0.7500 0.8014 0.1250; Be 0.9062 0.6248 0.3137"}, "gas": {"BeCl2": {"search": "The learned potential OrbMol-v2 relaxed 16 shaken starts, with its groups turned and its ligands swung about the metal. DFT relaxed the shape that it has in the crystal's start, and the potential's lowest. They ended within 0.3 kJ/mol.", "net_unpaired_electrons": 0, "ligand_atoms_at_bonding_distance": "Be has 2 Cl", "dipole_D": 0.0, "symmetry_within_0.3_Å": {"symmetry_number": 2}, "lowest_modes_cm-1": "234 234 389 1113", "structure_Å": "Cl -1.142 -0.894 -1.065; Cl 1.142 0.894 1.065; Be 0.000 0.000 -0.001"}, "Be2Cl4 (the dimer)": {"search": "The learned potential OrbMol-v2 relaxed 32 shaken starts, with its groups turned and its ligands swung about the metal. DFT relaxed the shape that it has in the crystal's start, and the potential's lowest. They ended within 0.3 kJ/mol.", "net_unpaired_electrons": 0, "ligand_atoms_at_bonding_distance": "Be has 3 Cl (×2)", "dipole_D": 0.0, "symmetry_within_0.3_Å": {"symmetry_number": 4}, "lowest_modes_cm-1": "34 109 164 189 262 296 310 349 438 640 858 915", "structure_Å": "Cl 1.970 1.418 -1.936; Cl -1.970 -1.418 1.936; Cl -0.554 -0.830 -1.171; Cl 0.554 0.830 1.171; Be 0.812 0.584 -0.798; Be -0.812 -0.584 0.798"}}}, "run_times": ["rev-vdW-DF2 relaxation of a crystal and its cell in VASP (48 atoms): 299 s on 16 vCPUs (Intel Xeon).", "rev-vdW-DF2 force constants of a crystal by finite differences in VASP (48 atoms): 357 s on 16 vCPUs (AMD EPYC).", "phonons and free energies from the force constants, in Phonopy (48 atoms): 4 s on 4 vCPUs (AMD EPYC).", "single points on a crystal, up to r²SCAN+rVV10, in VASP (48 atoms): 530 s on 16 vCPUs (AMD EPYC).", "single points on a crystal, up to PBE0, in VASP (48 atoms): 2,376 s on 32 vCPUs (AMD EPYC).", "a search of a molecule's shapes, with the learned potential OrbMol-v2, 2 runs (3 to 6 atoms): 15 to 21 s each on 8 vCPUs (Intel Xeon).", "rev-vdW-DF2 relaxation of a molecule in VASP, 4 runs (3 to 6 atoms): 85 to 508 s each on 16 vCPUs (AMD EPYC).", "rev-vdW-DF2 force constants of a molecule by finite differences in VASP, 2 runs (3 to 6 atoms): 377 to 413 s each on 16 vCPUs (AMD EPYC, Intel Xeon).", "single points on a molecule, up to r²SCAN+rVV10, in VASP, 2 runs (3 to 6 atoms): 111 to 155 s each on 16 vCPUs (AMD EPYC).", "single points on a molecule, up to PBE0, in VASP, 2 runs (3 to 6 atoms): 57 to 100 s each on 16 vCPUs (Intel Xeon)."]}